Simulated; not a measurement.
{"formula": "Ba4ZrTi3O12", "space_group": "I4mm", "property": "shifts of the vibrations at Γ with pressure", "method": {"name": "harmonic modes at Γ, from force constants by perturbation theory in r²SCAN, in cells with 2% less and more volume, with the shape and atoms relaxed", "program": "The DFT code, with our own scripts for the modes and their slopes", "known_error": "In our tests on 14 insulators without moments, half of 62 measured slopes, all under 10 cm⁻¹ per GPa, were met within 0.4, and nine in ten within 1.1."}, "notes": ["A Grüneisen parameter is −d ln ν/d ln V, and a slope is that times the frequency over the bulk modulus, both at zero pressure and 0 K.", "A line whose frequency is imaginary or zero is given no shift.", "In our tests, two codes' Grüneisen parameters differed by up to 0.15 for lines above 170 cm⁻¹, and mostly by up to 0.4 for those from 90 to 150, and none under 90 was compared. For a line near 90 cm⁻¹ that pressure softens fast, they were −5.9 and −4.4.", "Polar modes are taken at their transverse frequencies.", "A negative frequency is an imaginary one.", "The remaining notes are on the crystal's structure and ground state.", "The gap in r²SCAN is typically 20 to 30% too narrow, by our tests."], "caution": "Some of these results are doubtful; see the notes after them.", "values": {"highest_mode_slope_cm-1_per_GPa": null, "highest_mode_gruneisen_parameter": null, "least_gruneisen_parameter_of_modes_from_50_cm-1": null, "modes": [{"frequency_cm-1": -235, "symmetry": "E", "allowed_in": "Raman and infrared", "gruneisen_parameter": null, "slope_cm-1_per_GPa": null, "kinetic_energy_and_motion": "Ti 58%, O 42%; stretches Ti–O"}, {"frequency_cm-1": 93, "symmetry": "E", "allowed_in": "Raman and infrared", "gruneisen_parameter": null, "slope_cm-1_per_GPa": null, "kinetic_energy_and_motion": "Ba 92%"}, {"frequency_cm-1": 94, "symmetry": "B2", "allowed_in": "Raman", "gruneisen_parameter": null, "slope_cm-1_per_GPa": null, "kinetic_energy_and_motion": "Ba 100%"}, {"frequency_cm-1": 96, "symmetry": "B1", "allowed_in": "Raman", "gruneisen_parameter": null, "slope_cm-1_per_GPa": null, "kinetic_energy_and_motion": "Ba 85%"}, {"frequency_cm-1": 98, "symmetry": "A2", "allowed_in": "neither Raman nor infrared", "gruneisen_parameter": null, "slope_cm-1_per_GPa": null, "kinetic_energy_and_motion": "Ba 100%"}, {"frequency_cm-1": 105, "symmetry": "A1", "allowed_in": "Raman and infrared", "gruneisen_parameter": null, "slope_cm-1_per_GPa": null, "kinetic_energy_and_motion": "Ba 89%"}, {"frequency_cm-1": 109, "symmetry": "E", "allowed_in": "Raman and infrared", "gruneisen_parameter": null, "slope_cm-1_per_GPa": null, "kinetic_energy_and_motion": "Ba 90%"}, {"frequency_cm-1": 111, "symmetry": "B2", "allowed_in": "Raman", "gruneisen_parameter": null, "slope_cm-1_per_GPa": null, "kinetic_energy_and_motion": "Ba 100%"}, {"frequency_cm-1": 152, "symmetry": "A1", "allowed_in": "Raman and infrared", "gruneisen_parameter": null, "slope_cm-1_per_GPa": null, "kinetic_energy_and_motion": "O 49%, Ti 23%, Ba 20%"}, {"frequency_cm-1": 161, "symmetry": "E", "allowed_in": "Raman and infrared", "gruneisen_parameter": null, "slope_cm-1_per_GPa": null, "kinetic_energy_and_motion": "Ba 45%, O 29%, Ti 20%"}, {"frequency_cm-1": 161, "symmetry": "A1", "allowed_in": "Raman and infrared", "gruneisen_parameter": null, "slope_cm-1_per_GPa": null, "kinetic_energy_and_motion": "Zr 44%, Ti 28%, Ba 26%"}, {"frequency_cm-1": 177, "symmetry": "A2", "allowed_in": "neither Raman nor infrared", "gruneisen_parameter": null, "slope_cm-1_per_GPa": null, "kinetic_energy_and_motion": "O 100%"}, {"frequency_cm-1": 180, "symmetry": "E", "allowed_in": "Raman and infrared", "gruneisen_parameter": null, "slope_cm-1_per_GPa": null, "kinetic_energy_and_motion": "O 80%"}, {"frequency_cm-1": 186, "symmetry": "E", "allowed_in": "Raman and infrared", "gruneisen_parameter": null, "slope_cm-1_per_GPa": null, "kinetic_energy_and_motion": "O 39%, Zr 37%, Ti 20%"}, {"frequency_cm-1": 220, "symmetry": "B1", "allowed_in": "Raman", "gruneisen_parameter": null, "slope_cm-1_per_GPa": null, "kinetic_energy_and_motion": "O 50%, Ti 37%"}, {"frequency_cm-1": 257, "symmetry": "A1", "allowed_in": "Raman and infrared", "gruneisen_parameter": null, "slope_cm-1_per_GPa": null, "kinetic_energy_and_motion": "O 66%, Ti 18%"}, {"frequency_cm-1": 258, "symmetry": "E", "allowed_in": "Raman and infrared", "gruneisen_parameter": null, "slope_cm-1_per_GPa": null, "kinetic_energy_and_motion": "O 70%, Ti 26%"}, {"frequency_cm-1": 268, "symmetry": "E", "allowed_in": "Raman and infrared", "gruneisen_parameter": null, "slope_cm-1_per_GPa": null, "kinetic_energy_and_motion": "O 79%"}, {"frequency_cm-1": 272, "symmetry": "B1", "allowed_in": "Raman", "gruneisen_parameter": null, "slope_cm-1_per_GPa": null, "kinetic_energy_and_motion": "O 99%"}, {"frequency_cm-1": 279, "symmetry": "E", "allowed_in": "Raman and infrared", "gruneisen_parameter": null, "slope_cm-1_per_GPa": null, "kinetic_energy_and_motion": "O 93%"}, {"frequency_cm-1": 302, "symmetry": "A1", "allowed_in": "Raman and infrared", "gruneisen_parameter": null, "slope_cm-1_per_GPa": null, "kinetic_energy_and_motion": "Ti 57%, O 42%"}, {"frequency_cm-1": 322, "symmetry": "E", "allowed_in": "Raman and infrared", "gruneisen_parameter": null, "slope_cm-1_per_GPa": null, "kinetic_energy_and_motion": "O 98%"}, {"frequency_cm-1": 325, "symmetry": "B2", "allowed_in": "Raman", "gruneisen_parameter": null, "slope_cm-1_per_GPa": null, "kinetic_energy_and_motion": "O 100%"}, {"frequency_cm-1": 335, "symmetry": "B1", "allowed_in": "Raman", "gruneisen_parameter": null, "slope_cm-1_per_GPa": null, "kinetic_energy_and_motion": "O 91%"}, {"frequency_cm-1": 342, "symmetry": "E", "allowed_in": "Raman and infrared", "gruneisen_parameter": null, "slope_cm-1_per_GPa": null, "kinetic_energy_and_motion": "O 99%"}, {"frequency_cm-1": 348, "symmetry": "A2", "allowed_in": "neither Raman nor infrared", "gruneisen_parameter": null, "slope_cm-1_per_GPa": null, "kinetic_energy_and_motion": "O 100%"}, {"frequency_cm-1": 389, "symmetry": "A1", "allowed_in": "Raman and infrared", "gruneisen_parameter": null, "slope_cm-1_per_GPa": null, "kinetic_energy_and_motion": "O 51%, Ti 33%; stretches Ti–O"}, {"frequency_cm-1": 390, "symmetry": "E", "allowed_in": "Raman and infrared", "gruneisen_parameter": null, "slope_cm-1_per_GPa": null, "kinetic_energy_and_motion": "O 91%; stretches Ti–O"}, {"frequency_cm-1": 416, "symmetry": "B1", "allowed_in": "Raman", "gruneisen_parameter": null, "slope_cm-1_per_GPa": null, "kinetic_energy_and_motion": "O 91%; stretches Ti–O"}, {"frequency_cm-1": 423, "symmetry": "E", "allowed_in": "Raman and infrared", "gruneisen_parameter": null, "slope_cm-1_per_GPa": null, "kinetic_energy_and_motion": "Ti 53%, O 27%, Zr 17%"}, {"frequency_cm-1": 429, "symmetry": "E", "allowed_in": "Raman and infrared", "gruneisen_parameter": null, "slope_cm-1_per_GPa": null, "kinetic_energy_and_motion": "Ti 61%, O 36%"}, {"frequency_cm-1": 447, "symmetry": "A1", "allowed_in": "Raman and infrared", "gruneisen_parameter": null, "slope_cm-1_per_GPa": null, "kinetic_energy_and_motion": "O 95%; stretches Ti–O"}, {"frequency_cm-1": 457, "symmetry": "E", "allowed_in": "Raman and infrared", "gruneisen_parameter": null, "slope_cm-1_per_GPa": null, "kinetic_energy_and_motion": "O 98%"}, {"frequency_cm-1": 461, "symmetry": "B2", "allowed_in": "Raman", "gruneisen_parameter": null, "slope_cm-1_per_GPa": null, "kinetic_energy_and_motion": "O 100%"}, {"frequency_cm-1": 466, "symmetry": "A1", "allowed_in": "Raman and infrared", "gruneisen_parameter": null, "slope_cm-1_per_GPa": null, "kinetic_energy_and_motion": "O 81%; stretches Ti–O"}, {"frequency_cm-1": 488, "symmetry": "E", "allowed_in": "Raman and infrared", "gruneisen_parameter": null, "slope_cm-1_per_GPa": null, "kinetic_energy_and_motion": "O 97%"}, {"frequency_cm-1": 544, "symmetry": "A1", "allowed_in": "Raman and infrared", "gruneisen_parameter": null, "slope_cm-1_per_GPa": null, "kinetic_energy_and_motion": "O 94%; stretches Ti–O"}, {"frequency_cm-1": 594, "symmetry": "B1", "allowed_in": "Raman", "gruneisen_parameter": null, "slope_cm-1_per_GPa": null, "kinetic_energy_and_motion": "O 76%, Ti 24%; stretches Ti–O"}, {"frequency_cm-1": 708, "symmetry": "A1", "allowed_in": "Raman and infrared", "gruneisen_parameter": null, "slope_cm-1_per_GPa": null, "kinetic_energy_and_motion": "O 100%; stretches Ti–O"}, {"frequency_cm-1": 769, "symmetry": "A1", "allowed_in": "Raman and infrared", "gruneisen_parameter": null, "slope_cm-1_per_GPa": null, "kinetic_energy_and_motion": "O 100%; stretches Ti–O"}, {"frequency_cm-1": 775, "symmetry": "B1", "allowed_in": "Raman", "gruneisen_parameter": null, "slope_cm-1_per_GPa": null, "kinetic_energy_and_motion": "O 90%; stretches Ti–O"}], "bulk_modulus_GPa": 147, "percent_change_of_axes_for_1_percent_of_volume": {"a": 0.24, "c": 0.52}}, "structure": {"cell": {"a": 8.073, "c": 8.209}, "sites": [["Ba", "8c", 0.2493, 0.2493, 0], ["Zr", "2a", 0, 0, 0.2525], ["Ti", "2a", 0, 0, 0.7505], ["Ti", "4b", 0, 0.5, 0.2376], ["O", "2a", 0, 0, -0.0004], ["O", "2a", 0, 0, 0.5147], ["O", "4b", 0, 0.5, 0.0163], ["O", "8d", 0.2496, 0, 0.7561], ["O", "8d", 0.2585, 0, 0.2594]], "relaxed_in": "r²SCAN", "starting_structure": "an ordered model of a disordered alloy, made by putting other elements into a structure from the Materials Project or the Crystallography Open Database and relaxing it with the learned potential PET-OMat"}, "ground_state": {"method": "r²SCAN", "program": "dft", "energy_above_hull_meV_per_atom": 7, "magnetic_order": "none"}, "notes_on_the_results": {"notes": ["The lines at 152, 161, 302 and 466 cm⁻¹ move too unevenly on the two sides to have a single slope. Squeezing and stretching give Grüneisen parameters of 5.00 and 1.21 at 152 cm⁻¹; 2.94 and −0.16 at 161 cm⁻¹; −0.76 and −1.45 at 302 cm⁻¹; 1.49 and 0.35 at 466 cm⁻¹. Any other figure for such a line is the mean of the two sides', and counts as no value.", "An imaginary frequency means that in r²SCAN the crystal would distort along that vibration. Moving the atoms along the vibration at 235i cm⁻¹ would lower the space group to Cm, or further, depending on how its components are combined.", "No shift counts as a value, since the structure is unstable as calculated.", "Its harmonic spectrum, by frozen waves, has a mode of 234i cm⁻¹ at Γ, so the crystal may distort at 0 K, and all of this is for the undistorted structure."]}, "run_times": {"this_property": ["r²SCAN relaxation in a fixed cell, 7 runs (20 atoms, 192 k-points): from 13 s (1 step) to 30 s (7 steps) on 16 vCPUs (AMD EPYC), summing to 2.8 min.", "r²SCAN DFPT Γ-point phonons with their ground state, 3 runs (20 atoms, 4×4×4 k-mesh): 47 to 53 s each on 16 vCPUs (AMD EPYC), summing to 2.5 min.", "Together these used 85 vCPU-minutes."]}}